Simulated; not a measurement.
{"formula": "TlCuUS4", "space_group": "P2_1/m", "property": "band gap", "method": {"name": "HSE06, without phonons or spin–orbit coupling", "program": "dft", "known_error": "In our tests HSE06 left no gap in two magnets that are measured to have one of about 1 eV or more."}, "notes": ["The calculation keeps the crystal's symmetry, so it could miss a gap that needs orbitals or charges to order, or atoms to pair.", "The remaining notes are on the crystal's structure and ground state.", "A partly filled 5f shell has several states in r²SCAN, and a calculation can end in one that is up to 0.1 eV per atom above the lowest, with another gap and another ranking of the magnetic orders.", "The ground state's moments on uranium are the spins alone, without the orbital moments that spin–orbit coupling brings. The real moments on uranium, and their order, may be quite different, or they may vanish.", "r²SCAN puts the filled 5f levels of uranium too high and the empty ones too low, which can close a gap, and then makes its magnetic order unreliable.", "r²SCAN can give a metal moments that are too large, or that the real one lacks, and can choose the wrong order."], "caution": "Some of these results are doubtful; see the notes after them.", "structure": {"cell": {"a": 6.725, "b": 5.436, "c": 9.032, "beta": 107.45}, "sites": [["Tl", "2e", 0.2429, 0.25, 0.4528], ["Cu", "2e", 0.7398, 0.25, 0.8179], ["U", "2e", 0.228, 0.25, 0.9403], ["S", "2e", 0.9545, 0.25, 0.6692], ["S", "2e", 0.9231, 0.25, 0.0764], ["S", "4f", 0.48, 0.5195, 0.7993]], "relaxed_in": "r²SCAN", "starting_structure": "a calculated one from the Alexandria database"}, "values": {"band_gap_eV": 0.0}, "ground_state": {"method": "r²SCAN", "program": "dft", "energy_above_hull_meV_per_atom": 54, "band_gap_eV": 0.0, "band_gap_with_spin_orbit_eV": 0.0, "magnetic_order": "ferromagnetic", "kind_of_order_is_decided_in_this_method": false}, "notes_on_the_results": {"notes": ["Neither spin has a gap at the Fermi level in HSE06.", "HSE06's state is the lower of two that were found with the d or f orbitals filled differently, by 2 meV per atom.", "The remaining notes are on the crystal's structure and ground state.", "The magnetic order is undecided, since the lowest states are too close to rank with confidence.", "Spin–orbit coupling takes the ground state's density of states at the Fermi level from 0.17 to 0.22 per eV per atom."]}, "run_times": {"this_property": ["HSE06 single point with band energies (14 atoms, 60 k-points, bands at 14 k-points, spin-polarised): 14 min on 16 vCPUs (Intel Xeon).", "HSE06 single point with band energies (14 atoms, 60 k-points, bands at 14 k-points, spin-polarised): 37 min on 32 vCPUs (Intel Xeon).", "PBEsol+U single point, 3 runs (14 atoms, 12 k-points, spin-polarised): 16 s to 2.4 min each on 4 vCPUs (Intel Xeon), summing to 4.8 min.", "PBEsol+U search for the lowest filling of the orbitals (14 atoms, 12 k-points, spin-polarised, light settings): 65 s on 4 vCPUs (Intel Xeon).", "Together these used 24 vCPU-hours."]}}